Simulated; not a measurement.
{"formula": "TlBaScF6", "space_group": "P312", "property": "relaxed structure and formation energy", "method": {"name": "r²SCAN", "program": "our DFT code", "known_error": "On oxides and halides in our tests, it missed measured formation enthalpies by 0.07 eV per atom and volumes by 1% on average. Its competing phases and elements may have used any of our builds. Put on one zero, their energies agreed within 0.13 meV per atom in nine of ten, but about one magnetic run in fifty ended in another state."}, "notes": ["A learned potential took the relaxation's first steps, and DFT finished it. No distortion of lower symmetry was looked for, except any that an order of spins or orbitals brings, so the crystal may be unstable against one.", "The values with spin–orbit coupling rest on a further run, with no atom moved. All the others leave it out. In our tests on six compounds, our DFT code and VASP differed by 0.01 eV per atom on average in the coupling's effect on the formation energy.", "The hull is built from a list of measured and predicted phases of these elements, in the same method. Most of those were relaxed by a learned potential and then loosely by DFT, which in a few left the potential's cell as it was.", "In our tests the cohesive energies of 22 transition metals missed by 0.4 eV per atom on average, and a compound carries its elements' errors in proportion.", "Without spin–orbit coupling, which lowers free atoms of Tl, Pb, Bi and Po, the cohesive energy is too high.", "Our list of phases has no other structure of this formula, so none was compared.", "The gap of a halide in r²SCAN is typically 25 to 35% too narrow, by our tests.", "With spin–orbit coupling a gap in r²SCAN is usually too narrow, so it needn't be nearer the real one than the gap without."], "structure": {"cell": {"a": 6.236, "c": 5.212}, "sites": [["Tl", "1a", 0, 0, 0], ["Ba", "1d", "1/3", "2/3", 0.5], ["Sc", "1e", "2/3", "1/3", 0], ["F", "6l", 0.4142, 0.0516, 0.7788]], "relaxed_in": "r²SCAN", "before_relaxation": {"source": "a calculated one from the Alexandria database", "space_group": "P312", "cell": {"a": 6.288, "c": 5.332}, "sites": [["Tl", "1a", 0, 0, 0], ["Ba", "1d", "1/3", "2/3", 0.5], ["Sc", "1e", "2/3", "1/3", 0], ["F", "6l", 0.4146, 0.0509, 0.7805]]}}, "values": {"formation_energy_eV_per_atom": -3.659, "energy_above_hull_meV_per_atom": 98, "cohesive_energy_eV_per_atom": 5.15, "band_gap_eV": 4.82, "gap_is_direct": false, "least_direct_gap_eV": 4.94, "density_g_per_cm3": 4.74, "volume_Å3_per_atom": 19.5, "magnetic_order": "none", "formation_energy_with_spin_orbit_eV_per_atom": -3.638, "band_gap_with_spin_orbit_eV": 4.63, "least_direct_gap_with_spin_orbit_eV": 4.76, "dimensions_of_bonding": 3, "is_polar": false, "nearest_neighbours_Å": {"Sc–F": 2.03, "Ba–F": 2.63, "Tl–F": 2.7}, "neighbours": {"Tl": "6 F at 2.70 Å", "Ba": "6 F at 2.63 Å [BaF₆ octahedron, angles 76 to 103°]", "Sc": "6 F at 2.03 Å [ScF₆ octahedron, angles 83 to 96°]", "F": "1 Sc at 2.03 Å, 1 Ba at 2.63 Å and 1 Tl at 2.70 Å"}, "shortest_distances_of_other_pairs_Å": {"Tl–Sc": 3.6}, "lowest_mixture_of_other_formulas": [{"formula": "Ba3Sc2F12", "space_group": "P4/mbm", "share_of_atoms": 0.63, "formation_energy_eV_per_atom": -4.279, "structure_is_by_analogy": true}, {"formula": "Tl3ScF6", "space_group": "C2/c", "share_of_atoms": 0.37, "formation_energy_eV_per_atom": -2.872, "structure_is_from": "our own calculations"}], "energy_above_that_mixture_meV_per_atom": 98}, "notes_on_the_results": {"notes": ["Through its 6 F, Tl shares edges with 3 Sc, and corners with 6 Ba. Through its 6 F, Ba shares corners with 6 Tl and 6 Sc. Through its 6 F, Sc shares edges with 3 Tl, and corners with 6 Ba.", "The formation energy is relative to hcp Tl, bcc Ba, hcp Sc (ferromagnetic in r²SCAN, unlike the real metal; the moments lower that metal by about 40 meV per Sc atom) and F₂ molecules.", "No moments survive from a start with parallel spins.", "The band gap is indirect, from a point near k = (0.67, −0.33, 0.41) to A. The least direct gap lies at A. Here k is in the reciprocal axes of the conventional cell."]}, "run_times": {"relaxation_and_ground_state": ["The learned potential PET-MAD, first guess at the structure, which DFT may not use (9 atoms): 11 s on 4 vCPUs (AMD EPYC).", "Our DFT code, r²SCAN single point, 2 runs (9 atoms): 10 s (4×4×4 k-mesh) and 11 s (80 k-points, spin-polarised) on 4 vCPUs (Intel Xeon).", "Our DFT code, r²SCAN relaxation, 2 runs (9 atoms, 80 k-points): 12 s (3 steps) and 34 s (6 steps) on 4 vCPUs (Intel Xeon).", "Our DFT code, r²SCAN relaxation (9 atoms, 252 k-points, 2 steps): 10 s on 16 vCPUs (Intel Xeon).", "Our DFT code, r²SCAN single point with band energies, 3 runs (9 atoms, 80 k-points): from 12 s (bands at 22 k-points) to 16 s (bands at 30 k-points) on 4 vCPUs (Intel Xeon), summing to 44 s.", "Our DFT code, r²SCAN+SOC single point with band energies (9 atoms, 4×4×4 k-mesh, bands at 10 k-points): 24 s on 4 vCPUs (Intel Xeon).", "Our DFT code, r²SCAN+SOC single point with band energies (9 atoms, 4×4×4 k-mesh, with a search for the band edges over many further k-points): 16 s on 16 vCPUs (Intel Xeon).", "Together these used 17 vCPU-minutes."]}}